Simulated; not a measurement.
{"film": "amorphous In–Ga–Zn oxide (In:Ga:Zn = 10:1:1)", "defect": "one added H", "method": "Plane-wave PAW DFT in VASP 6.6.1, with the potentials In_d, Ga_d_GW, Zn, O and H, at 450 eV, in a periodic amorphous cell of about 72 metal atoms, made self-consistent at the one k-point (¼, ¼, ¼). Each run begins with a rough one in PBEsol, which in a charged cell gives a BRMIX warning, as it starts from neutral atoms. Every run is a single point at a structure that r²SCAN relaxed in our DFT code, in a cell that a learned potential had quenched. A defect's structure is a minimum from a search about one site. It needn't be the lowest there, nor its charge the stable one. The cell has one defect for about 100 O, and a uniform background cancels any charge. Its O are matched to the perfect film's by the least movement, which also names any vacant site, and a distance from the defect is from the nearest of that site and its H. r²SCAN and LAK are meta-GGAs, and HSE06 is a screened hybrid. A quadrupole coupling, as NMR sees it, is C_Q = eQV_zz/h, where V_zz is the largest principal value in size of the electric field gradient at the nucleus, with the atoms at rest and no spin. η is that tensor's asymmetry, from 0 to 1, and near 1 the sign of C_Q means little. Q is 2.85783 for ²H, −25.58 for ¹⁷O, 772 for ¹¹⁵In, 107 for ⁷¹Ga and 122 for ⁶⁷Zn, in mb (Pyykkö, Mol. Phys. 116, 1328, 2018), the last good to 8%. The cores are frozen, so their polarisation is left out. The atoms described are any H, any hydroxyl's O, the nearest metal to any H on metal and, where electrons are trapped, the nearby metal or pair of metals whose spheres gain most s electrons in r²SCAN. Beside an H, those must also match the metals that hold the electrons in our DFT code. If that leaves no O or no metal, the most changed one is added, which is that within 4 Å whose 1s level the defect moves most, up or down. In, Ga and Zn count as bonded to O within 2.65, 2.35 and 2.5 Å, and to H within 2.45, 2.2 and 2.25, and H to O within 1.3.", "film's_making": "The film is modelled by 7 cubic, periodic and stoichiometric cells of 177 atoms, with no surface and no hydrogen of their own. A learned potential cooled each from a melt, at 30 K/ps from 1,900 to 700 K, at no pressure. Most compositions were cooled more slowly, but those like this one then tend to crystallise. 1 more of this film's cells was dropped for beginning to crystallise. r²SCAN relaxed the cells to zero pressure, though a cube keeps a shear stress of about 1 GPa, and aged them: it put a vacancy (neutral, and +2) or a proton at each O, or a hydride beside each metal atom, relaxed, undid that and relaxed again, and kept any form that was over 0.04 eV lower with no O–O or metal–metal bond. A wider search can still find lower ones. A sputtered or ALD film isn't made so, and its structure may differ.", "known_errors": "Against PySCF's r²SCAN with all electrons in 11 small molecules, the gradients at In, Ga and Zn were on average 10 to 12% too small with the usual potentials, and 2 to 4% with semicore ones, which free the next s and p shells. With either they were about 4% too small at O, and 3% too large at H. In four cells of amorphous InGaZnO₄, semicore potentials raised In's by 10%, Ga's by 9% and Zn's by 4%. No value here is corrected for that. In five defects' cells with the usual potentials, a cutoff of 600 eV or four k-points moved an element's in r²SCAN by under 1% on average. No larger cell was tried, and no second code has repeated a film.", "lab_check": "Against seven measured couplings of Zn, Ga and O in crystalline oxides and hydroxides, r²SCAN's median miss was 20%, which misses our bar of 15%, LAK's 20% and HSE06's 18%. r²SCAN's were 20 to 26% too small at three Ga, 43% at the one Zn, and up to 17% too large at three O. With semicore potentials, which we tried afterwards, its median miss was 18%. We found none at In or H, or in a film.", "series": "Quadrupole couplings: added H atoms in amorphous In–Ga–Zn oxide (In:Ga:Zn = 10:1:1)", "cell": {"name": "cell 3, site 150", "atoms_with_no_defect": "In60 Ga6 Zn6 O105", "side_Å": 13.24, "film's_density_g/cm³": 6.57}, "charge": "+1", "hydrogen_is": "a hydroxyl", "atoms_within_4_Å_of_the_defect_or_described_below,_by_their_numbers_in_this_cell,_xyz_in_Å": "H 177: 0.00 0.00 0.00; O 82: -0.34 -0.10 -0.92; O 150: 1.21 0.71 1.04; Zn 70: 1.94 0.61 -0.78; O 164: 0.29 -2.29 0.78; In 22: -1.19 -2.08 -0.75; In 13: -0.16 2.20 1.43; In 23: -2.12 1.04 -1.36; In 26: 1.61 -0.89 2.26; O 146: -1.14 2.68 -0.42; O 154: -1.38 0.74 2.51; O 110: 2.38 -1.39 -1.13; O 102: -2.33 -1.65 1.04; Ga 65: -2.93 0.01 1.80; O 169: -2.32 -1.08 -2.41; O 77: -3.53 0.70 0.15; Zn 68: -0.92 -2.69 2.27; Zn 67: 1.53 -1.95 -2.69; O 98: 2.17 1.52 -2.62; O 118: 2.10 3.11 -0.30; O 95: -1.28 1.49 -3.26; In 9: 1.97 -3.26 0.15; O 112: 0.13 -3.24 -2.14; O 74: 3.11 -1.98 1.40; O 127: 0.21 -1.74 3.54", "about_this_form": ["The perfect film here is a lower form of the cell, to which the search for this defect led."], "nuclei": [{"nucleus": "²H of atom 177", "is": "a hydroxyl's H", "neighbours_(and_how_many_O_each_metal_has)": "nearest O at 0.985 and 1.75 Å; its O has In at 2.16 Å (6 O), In at 2.16 Å (6 O), Zn at 2.39 Å (5 O)", "C_Q_MHz": {"r²SCAN": 0.228, "LAK": 0.226, "HSE06": 0.229}, "η": {"r²SCAN": 0.01, "LAK": 0.02, "HSE06": 0.02}}, {"nucleus": "¹⁷O of atom 82", "is": "a hydroxyl's O", "neighbours_(and_how_many_O_each_metal_has)": "In at 2.16 Å (6 O), In at 2.16 Å (6 O), Zn at 2.39 Å (5 O); H at 0.985 Å", "from_the_defect_Å": 0.98, "in_the_perfect_film": "Zn at 2.04 Å (5 O), In at 2.08 Å (5 O), In at 2.09 Å (6 O)", "moved_from_there_Å": 0.21, "in_the_perfect_film_in_r²SCAN": {"C_Q_MHz": 4.89, "η": 0.36}, "C_Q_MHz": {"r²SCAN": -4.72, "LAK": -5.02, "HSE06": -4.73}, "η": {"r²SCAN": 0.05, "LAK": 0.07, "HSE06": 0.02}}, {"nucleus": "⁶⁷Zn of atom 70", "is": "the most changed metal within 4 Å", "neighbours": "O at 1.96, 2.04, 2.07, 2.07 and 2.39 Å; nearest metal In at 2.97 Å", "from_the_defect_Å": 2.18, "in_the_perfect_film": "O at 1.98, 2.04, 2.05, 2.20 and 2.25 Å; nearest metal Zn at 3.11 Å", "moved_from_there_Å": 0.33, "in_the_perfect_film_in_r²SCAN": {"C_Q_MHz": 13.3, "η": 0.55}, "C_Q_MHz": {"r²SCAN": -15.7, "LAK": -16.0, "HSE06": -16.3}, "η": {"r²SCAN": 0.25, "LAK": 0.24, "HSE06": 0.22}}], "other_atoms_within_4_Å": {"columns": "the atom (and its neighbours), its distance from the defect in Å, C_Q in MHz in the perfect film in r²SCAN, the same here in r²SCAN, LAK and HSE06, and η here in r²SCAN", "rows": ["O 150 (In2Zn) 1.75 4.95 4.87 4.53 5.10 0.49", "O 164 (In3Zn) 2.44 2.60 3.04 2.80 3.23 0.40", "In 22 (6 O) 2.51 -124 69 68 73 0.80", "In 13 (5 O) 2.63 -280 -243 -242 -254 0.55", "In 23 (6 O, was 5 O) 2.72 -131 -156 -157 -163 0.54", "In 26 (5 O) 2.91 231 199 198 210 0.38", "O 146 (In3) 2.94 4.70 4.73 4.38 5.05 0.91", "O 154 (In2Ga) 2.96 3.92 3.92 3.74 4.02 0.67", "O 110 (In2Zn2) 2.97 1.31 1.82 1.74 1.93 0.84", "O 102 (In2GaZn) 3.04 2.40 -2.45 -2.34 -2.56 0.86", "Ga 65 (5 O) 3.44 -12.5 -11.7 -11.9 -12.3 0.16", "O 169 (In4) 3.51 1.57 0.97 0.82 1.11 0.72", "O 77 (In2Ga) 3.60 4.94 4.09 3.83 4.27 0.17", "Zn 68 (5 O) 3.64 20.1 19.8 20.2 20.1 0.71", "Zn 67 (4 O) 3.66 -20.6 -21.5 -21.8 -22.3 0.58", "O 98 (In3Zn) 3.73 -1.84 -1.37 -1.29 1.52 0.93", "O 118 (In3) 3.77 2.58 2.28 2.14 2.44 0.67", "O 95 (In4) 3.80 1.97 1.96 1.87 2.03 0.45", "In 9 (6 O) 3.82 -236 -236 -236 -248 0.60", "O 112 (In3Zn) 3.89 2.19 2.93 2.78 3.09 0.62", "O 74 (In3) 3.94 -2.88 -2.95 -2.82 -3.07 0.46", "O 127 (In3Zn) 3.95 1.93 2.01 1.82 2.14 0.30"]}, "run_times": ["r²SCAN ground state, with core levels and field gradients, in VASP, 2 runs (177 to 178 atoms): 689 to 755 s each on 16 vCPUs (AMD EPYC, Intel Xeon).", "LAK ground state, with core levels and field gradients, in VASP (178 atoms): 618 s on 16 vCPUs (AMD EPYC).", "HSE06 ground state, with core levels and field gradients, in VASP (178 atoms): 3,349 s on 16 vCPUs (AMD EPYC)."]}